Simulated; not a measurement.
{"formula": "C17H17N3", "space_group": "P-1", "property": "spin–orbit splittings at the band edges", "method": {"name": "r²SCAN with spin–orbit coupling", "program": "dft", "known_error": "In our tests on 11 semiconductors with no atom heavier than tellurium, r²SCAN's split-off energies were typically 5% under the measured ones (in Carrier and Wei, arXiv:cond-mat/0403409), while its gaps are usually too narrow, and its spin splittings have had only one test against measurement (Sakano et al., arXiv:1205.3005)."}, "notes": ["The bands, and so the gap, were made self-consistent with spin–orbit coupling, with no atom moved.", "The crystal has an inversion, which with time reversal keeps every level twofold, so no band's spins are split.", "Coordinates of k are in the reciprocal axes of the conventional cell.", "The remaining notes are on the crystal's structure and ground state.", "In a crystal of molecules, the gap in r²SCAN+rVV10 was typically 35 to 45% narrower than by G₀W₀ in our tests."], "values": {"r²SCAN_gap_without_the_coupling_eV": 3.71, "r²SCAN_gap_with_the_coupling_eV": 3.71, "valence_top_at": "near k = (0.04, 0.13, −0.29)", "conduction_bottom_at": "zone-boundary point k = (0.5, 0, −0.5)", "valence_spin_splitting_meV": 0, "valence_spin_splitting_coefficient_α_eV_Å": 0, "conduction_spin_splitting_meV": 0, "conduction_spin_splitting_coefficient_α_eV_Å": 0}, "structure": {"cell": {"a": 5.549, "b": 8.753, "c": 14.334, "alpha": 103.15, "beta": 98.75, "gamma": 94.24}, "sites": [["C", "2i", 0.0106, 0.487, 0.3076], ["C", "2i", 0.0554, 0.6058, 0.3995], ["C", "2i", 0.0775, 0.1818, 0.4871], ["C", "2i", 0.1221, 0.2948, 0.5749], ["C", "2i", 0.1439, 0.8332, 0.5764], ["C", "2i", 0.1751, 0.3732, 0.9377], ["C", "2i", 0.2102, 0.5869, 0.7482], ["C", "2i", 0.2411, 0.087, 0.9149], ["C", "2i", 0.278, 0.6223, 0.4631], ["C", "2i", 0.2577, 0.8761, 0.2814], ["C", "2i", 0.2931, 0.2322, 0.8929], ["C", "2i", 0.3214, 0.7347, 0.5512], ["C", "2i", 0.3089, 0.8015, 0.9028], ["C", "2i", 0.3569, 0.9572, 0.877], ["C", "2i", 0.4587, 0.2429, 0.83], ["C", "2i", 0.4274, 0.8872, 0.2108], ["C", "2i", 0.4774, 0.029, 0.1853], ["H", "2i", -0.0034, 0.3782, 0.8944], ["H", "2i", 0.1158, 0.0774, 0.965], ["H", "2i", 0.2889, 0.4831, 0.943], ["H", "2i", 0.1384, 0.9701, 0.2861], ["H", "2i", 0.1792, 0.9217, 0.6449], ["H", "2i", 0.2147, 0.1036, 0.4689], ["H", "2i", 0.1432, 0.763, 0.2613], ["H", "2i", 0.2248, 0.8148, 0.9678], ["H", "2i", 0.144, 0.3694, 1.0106], ["H", "2i", 0.2936, 0.3044, 0.6248], ["H", "2i", 0.3992, 0.5787, 0.7389], ["H", "2i", 0.3616, 0.8861, 0.3544], ["H", "2i", 0.4152, 0.5456, 0.4427], ["H", "2i", 0.3827, 0.1294, 0.213], ["H", "2i", 0.4939, 0.7447, 0.6006], ["H", "2i", 0.4801, 0.7498, 0.9155], ["H", "2i", 0.503, 0.3555, 0.8129], ["N", "2i", 0.0975, 0.3227, 0.1815], ["N", "2i", 0.1466, 0.6865, 0.8245], ["N", "2i", 0.1938, 0.4281, 0.2617]], "relaxed_in": "r²SCAN+rVV10", "starting_structure": "a measured one from the Crystallography Open Database"}, "ground_state": {"method": "r²SCAN+rVV10", "program": "dft", "energy_above_hull_meV_per_atom": 179, "magnetic_order": "none"}, "notes_on_the_results": {"notes": ["Without the coupling, neither edge is a threefold level that lies clear of the other bands, so no split-off energy is given.", "The remaining notes are on the crystal's structure and ground state.", "Its volume ends 8% smaller than in the measured structure from which it began. The calculation leaves out thermal and zero-point expansion."]}, "run_times": {"this_property": ["r²SCAN single point, 2 runs (74 atoms): 8 s (20 k-points) and 19 s (80 k-points) on 16 vCPUs (AMD EPYC).", "r²SCAN single point with band energies, 3 runs (74 atoms, 20 k-points): from 10 s (bands at 15 k-points) to 30 s (bands at 31 k-points) on 16 vCPUs, summing to 64 s.", "r²SCAN+SOC single point with band energies (74 atoms, 20 k-points, with a search for the band edges over many further k-points): 20 s on 16 vCPUs (AMD EPYC).", "Together these used 30 vCPU-minutes."]}}